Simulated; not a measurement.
{"formula": "Au2SbP2", "space_group": "C2/m", "property": "Bader charges", "method": {"name": "r²SCAN, with Bader's analysis of the density", "program": "our DFT code", "known_error": "In our tests on over 100 crystals, our DFT code's and VASP's mean charges of an element differed by 0.01 e in the median, and by about 0.3 e at most, in perchlorates, where our DFT code's match a calculation with all the electrons."}, "notes": ["Sites are numbered by element in the order of the structure's list, and are given only where an element's atoms differ by 0.05 e or more.", "A Bader charge is not an oxidation state: in a salt it's usually smaller, and in an alloy it also counts how the atoms share the space.", "Our own script averages the atoms' charges, and gives any maximum of the density on a bond between two like atoms of a non-metal or metalloid to those atoms.", "Electrons between the atoms, as in an electride, count as an atom's unless the density has a maximum there.", "The values leave out spin–orbit coupling."], "caution": "The crystal's structure or ground state is in some doubt; see the notes after the results.", "values": {"mean_charges_e": {"Au": -0.12, "Sb": 0.51, "P": -0.14}, "charges_of_unlike_sites_e": {"Au1": -0.08, "Au2": -0.15}, "mean_basin_volumes_Å3": {"Au": 22.7, "Sb": 24.7, "P": 18.8}}, "structure": {"cell": {"a": 6.075, "b": 15.285, "c": 4.988, "beta": 111.64}, "sites": [["Au", "4e", 0.25, 0.25, 0], ["Au", "4h", 0, 0.1316, 0.5], ["Sb", "4i", 0.2618, 0, 0.9967], ["P", "8j", 0.1803, 0.3657, 0.6657]], "relaxed_in": "r²SCAN", "starting_structure": "a calculated one, made by putting other elements into a structure from the Materials Project or the Crystallography Open Database and relaxing it with the learned potential PET-OMat"}, "ground_state": {"method": "r²SCAN", "program": "our DFT code", "energy_above_hull_meV_per_atom": 0, "magnetic_order": "none"}, "notes_on_the_results": {"notes": ["The remaining notes are on the crystal's structure and ground state.", "The ground state's bands, in r²SCAN, touch or overlap only slightly, and that functional can close a real gap."]}, "run_times": {"this_property": ["Our DFT code, r²SCAN single point with Bader charges (10 atoms, 432 k-points): 16 s on 16 vCPUs (AMD EPYC)."]}}